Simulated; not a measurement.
{"formula": "TcI3Cl", "space_group": "C2/m", "property": "magnetic ordering temperature, exchange couplings and magnons", "method": {"name": "r²SCAN+rVV10 fit to collinear orders' energies, with a classical Monte Carlo", "program": "The DFT code and UppASD 6.0.2", "known_error": "On insulators in our tests, it came within a quarter of the measured ordering temperature for 8 of 17, and was mostly too high."}, "notes": ["The couplings are from the energies of collinear orders, with the relaxed crystal held. 9 runs were made, in cells of up to 40 atoms. The k-meshes have 18 to 30 points.", "The Curie–Weiss temperature is much rougher than an ordering temperature, and can have the wrong sign where couplings compete.", "With the same couplings, quantum spins S would have mean-field and Curie–Weiss temperatures (S + 1)/S times as large as these classical ones.", "The values leave out spin–orbit coupling.", "The remaining notes are on the crystal's structure and ground state.", "Without a U, the gap in r²SCAN+rVV10 of a compound with moments on an open d shell can be several times too narrow.", "With spin–orbit coupling a gap in r²SCAN+rVV10 is usually too narrow, so it needn't be nearer the real one than the gap without.", "r²SCAN+rVV10 can choose the wrong magnetic order, or give one to a crystal that really has none."], "caution": "Some of these results are doubtful; see the notes after them.", "values": {"neel_temperature_K": null}, "structure": {"cell": {"a": 8.5, "b": 9.928, "c": 7.684, "beta": 91.99}, "sites": [["Tc", "4i", 0.0028, 0, 0.2394], ["I", "4g", 0, 0.2054, 0], ["I", "4h", 0, 0.1915, 0.5], ["I", "4i", 0.3171, 0, 0.2568], ["Cl", "4i", 0.2713, 0, 0.7679]], "relaxed_in": "r²SCAN+rVV10", "starting_structure": "a calculated one from the Alexandria database"}, "ground_state": {"method": "r²SCAN+rVV10", "program": "dft", "energy_above_hull_meV_per_atom": 37, "magnetic_order": "antiferromagnetic"}, "notes_on_the_results": {"notes": ["The fit is too poor for any of the figures below to be given as a value. Such a misfit comes from couplings of more than two spins, from orbitals that are filled differently in different orders, or from longer couplings than could be fitted.", "They are fitted to E = −Σ J e·e over pairs of unit vectors, so a positive J favours parallel spins. There are 4 couplings, out to 7.5 Å, which take in those of longer bonds. Of the couplings, 3 are too small to tell from none, and taken as none. The fit misses the energies by 15 meV per spin, where those energies span 76 meV per spin. The spins are Tc 2.9 μB, by the orders' net moments.", "The chief couplings in meV, each with the first atom's number of such neighbours and how their spins lie: Tc–Tc −47.2 (1 at 3.68 Å, opposed).", "All of one atom's couplings add up to: Tc +47.2 meV. In such a sum each counts as positive where it favours this order. In the model, parallel spins lie 47 meV per spin above this order, with the structure held.", "In the model this order is stable against every small turn, so no spiral, canting or other order lies lower.", "In a classical Monte Carlo (UppASD) it is disordered even at a twenty-fifth of the 183 K of mean field, so no ordering temperature or magnons are given. Its couplings of over a twentieth of the strongest join the spins only into small groups. The Curie–Weiss temperature is −183 K for these classical spins.", "The remaining notes are on the crystal's structure and ground state.", "The crystal's relaxation began in space group Cmcm with 10 atoms in the primitive cell, and didn't keep that symmetry.", "The ground state's band edges weren't searched for again with spin–orbit coupling, so its gap with that may be too wide."]}, "run_times": {"this_property": ["r²SCAN+rVV10 single point, 9 runs (spin-polarised): from 8 s (20 atoms, 30 k-points) to 20 s (40 atoms, 18 k-points) on 16 vCPUs (AMD EPYC), summing to 2.3 min.", "UppASD, classical Heisenberg Monte Carlo temperature scan with the model's ground state and spin waves (4 spins and 2 couplings per cell, supercells of some thousands of spins): 8 s on 16 vCPUs (AMD EPYC).", "Together these used 39 vCPU-minutes."]}}